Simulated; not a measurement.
{"formula": "MnTaS4", "space_group": "C2/m", "property": "one free layer's structure and bands, and the energy to peel it off the crystal", "method": {"name": "r²SCAN+rVV10", "program": "dft", "known_error": "Layers with moments or a Hubbard U are all but untested against measurement, and in our tests of r²SCAN+rVV10 on others its exfoliation energies lay within the wide scatter of measurements for three crystals and 35% under the one measurement for a fourth, and of gapless layers only graphene has been compared, whose work function it put 0.3 eV too low."}, "notes": ["The layer's values leave out spin–orbit coupling.", "The free layer keeps the order of spins that it has within the crystal, and no other was tried.", "r²SCAN can give a metal moments that the real one lacks, so the layer's may be false, and so may the bands that it has with them.", "The shortest contact between the crystal's layers is S–S.", "The layer was relaxed with about 14 Å of vacuum between its images, keeping its symmetry, and wasn't tested for distortions or unstable vibrations. Its cell is converged to about 0.3% by its stress, with any steps made between relaxations in fixed cells.", "The space group and the ground state are the bulk crystal's, as are the sizes of the errors in the later notes, though their warnings about the method hold for the layer too.", "The remaining notes are on the crystal's structure and ground state.", "Without a U, r²SCAN+rVV10 can turn an insulating sulfide or selenide with moments into a metal, as r²SCAN did GaV₄S₈ in our tests, though most such metals had no gap in HSE06 either.", "r²SCAN+rVV10 can give a metal moments that are too large, or that the real one lacks, and can choose the wrong order."], "structure": {"free_layer": {"layer_group_in_its_standard_setting": "p2/m11", "cell": {"a": 3.45, "b": 5.933, "gamma": 90.0}, "columns": ["element", "x", "y", "height_Å", "moment_within_its_sphere_μB"], "atoms": [["Mn", 0.0, 0.0, 0.0, 3.55], ["Ta", 0.5, 0.5, 0.0, 0.13], ["S", 0.0, 0.6739, -1.424, -0.04], ["S", 0.5, 0.1681, -1.388, -0.04], ["S", 0.5, 0.8319, 1.388, -0.04], ["S", 0.0, 0.3261, 1.424, -0.04]], "relaxed_in": "r²SCAN+rVV10"}, "bulk_crystal": {"cell": {"a": 12.972, "b": 3.45, "c": 5.933, "beta": 117.68}, "sites": [["Mn", "2a", 0, 0, 0], ["Ta", "2d", 0, 0.5, 0.5], ["S", "4i", 0.1234, 0, 0.4504], ["S", "4i", 0.3787, 0, 0.045]], "relaxed_in": "r²SCAN+rVV10", "starting_structure": "a calculated one from the Alexandria database"}}, "values": {"exfoliation_energy_meV_per_Å2": 21.5, "exfoliation_energy_meV_per_atom": 73, "layer_band_gap_eV": 0.0, "layer_states_at_fermi_level_per_eV_per_atom": 0.32, "layer_work_function_eV": 5.64, "layer_magnetic_order": "ferromagnetic", "layer_net_moment_μB_per_formula_unit": 3.87, "layer_thickness_between_outermost_nuclei_Å": 2.85, "layer_strain_when_freed_percent": 0.0, "layer_spacing_in_the_crystal_Å": 5.74, "shortest_contact_between_layers_Å": 3.51}, "ground_state": {"method": "r²SCAN+rVV10", "program": "dft", "energy_above_hull_meV_per_atom": 26, "magnetic_order": "ferromagnetic"}, "run_times": {"this_property": ["r²SCAN+rVV10 single point, 11 runs (6 atoms, spin-polarised): from 15 s (160 k-points, cell with vacuum) to 45 s (1,920 k-points) on 16 vCPUs (AMD EPYC), summing to 6.7 min.", "r²SCAN+rVV10 relaxation in a fixed cell, 3 runs (6 atoms, 160 k-points, spin-polarised, cell with vacuum, 4 steps): 17 to 20 s each on 16 vCPUs (AMD EPYC), summing to 57 s.", "r²SCAN+rVV10 single point with band energies, 2 runs (6 atoms, 160 k-points, spin-polarised, cell with vacuum): 15 s (bands at 12 k-points) and 29 s (bands at 170 k-points) on 16 vCPUs (AMD EPYC).", "Together these used 2.2 vCPU-hours."]}}